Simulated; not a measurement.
{"formula": "MnTeSe4", "space_group": "C2/m", "property": "relaxed structure and formation energy", "method": {"name": "r²SCAN+rVV10", "program": "dft", "known_error": "On layered crystals in our tests, it missed measured formation enthalpies by 0.08 eV per atom and volumes by 1.9% on average. Its competing phases and elements may have used any of our builds. Put on one zero, their energies agreed within 0.13 meV per atom in nine of ten, but about one magnetic run in fifty ended in another state."}, "notes": ["A learned potential took the relaxation's first steps, and DFT finished it. No distortion of lower symmetry was looked for, except any that an order of spins or orbitals brings, so the crystal may be unstable against one.", "The values with spin–orbit coupling rest on a further run, with no atom moved and the spins started along c. All the others leave it out.", "The hull is built from a list of measured and predicted phases of these elements, in the same method. Most of those were relaxed by a learned potential and then loosely by DFT, which in a few left the potential's cell as it was.", "In our tests the cohesive energies of 22 transition metals missed by 0.4 eV per atom on average, and a compound carries its elements' errors in proportion.", "The states at the Fermi level are averaged over about 0.1 eV.", "A label such as Se1 counts that element's sites, in the structure's order.", "Our list of phases has no other structure of this formula, so none was compared.", "Without a U, r²SCAN+rVV10 can turn an insulating sulfide or selenide with moments into a metal, as r²SCAN did GaV₄S₈ in our tests, though most such metals had no gap in HSE06 either.", "r²SCAN+rVV10 can give a metal moments that are too large, or that the real one lacks, and can choose the wrong order."], "structure": {"cell": {"a": 13.494, "b": 3.736, "c": 6.57, "beta": 118.49}, "sites": [["Mn", "2a", 0, 0, 0], ["Te", "2d", 0, 0.5, 0.5], ["Se", "4i", 0.1319, 0, 0.8286], ["Se", "4i", 0.377, 0, 0.7373]], "relaxed_in": "r²SCAN+rVV10", "before_relaxation": {"source": "a calculated one from the Alexandria database", "space_group": "C2/m", "cell": {"a": 14.596, "b": 3.754, "c": 6.626, "beta": 116.7}, "sites": [["Mn", "2a", 0, 0, 0], ["Te", "2d", 0, 0.5, 0.5], ["Se", "4i", 0.1197, 0, 0.8237], ["Se", "4i", 0.3895, 0, 0.7527]]}}, "values": {"formation_energy_eV_per_atom": -0.299, "energy_above_hull_meV_per_atom": 50, "cohesive_energy_eV_per_atom": 3.09, "band_gap_eV": 0.0, "states_at_fermi_level_per_eV_per_atom": 0.24, "unenhanced_sommerfeld_coefficient_mJ_per_K2_per_mol_of_atoms": 0.56, "density_g_per_cm3": 5.69, "volume_Å3_per_atom": 24.26, "magnetic_order": "ferromagnetic", "kind_of_order_is_decided_in_this_method": true, "net_moment_μB_per_formula_unit": 3.02, "formation_energy_with_spin_orbit_eV_per_atom": -0.294, "band_gap_with_spin_orbit_eV": 0.0, "states_at_fermi_level_with_spin_orbit_per_eV_per_atom": 0.24, "dimensions_of_bonding": 2, "is_polar": false, "nearest_neighbours_Å": {"Mn–Se": 2.52, "Te–Se": 2.77}, "neighbours": {"Mn": "6 Se (2 at 2.52 and 4 at 2.55 Å) [MnSe₆ octahedron, angles 86 to 94°]", "Te": "6 Se at 2.77 Å [TeSe₆ octahedron, angles 84 to 96°]", "Se1": "1 Mn at 2.52 Å and 2 Te at 2.77 Å", "Se2": "2 Mn at 2.55 Å and 1 Te at 2.77 Å"}, "shortest_distances_of_other_pairs_Å": {"Mn–Mn": 3.74}, "lowest_mixture_of_other_formulas": [{"formula": "MnSe2", "space_group": "P-3m1", "share_of_atoms": 0.5, "formation_energy_eV_per_atom": -0.685, "structure_is_by_analogy": true}, {"formula": "TeSe2", "space_group": "C2", "share_of_atoms": 0.5, "formation_energy_eV_per_atom": -0.014, "structure_is_from": "the Materials Project"}], "energy_above_that_mixture_meV_per_atom": 50}, "notes_on_the_results": {"notes": ["Through its 6 Se, Mn shares edges with 2 Mn and 4 Te. Through its 6 Se, Te shares edges with 4 Mn and 2 Te.", "The strongest bonds, judged by their lengths, form layers, and the shortest contact between those is Se–Se at 3.45 Å.", "The formation energy is relative to antiferromagnetic δ-Mn (lower in r²SCAN+rVV10 than its usual form), trigonal Te and trigonal Se.", "The MnSe₂ in the mixture lies 50 meV per atom below a measured form, which is in space group Pa-3 (COD 1010097).", "Its electrons could fill whole bands, but these overlap the next by at least 0.80 eV."]}, "run_times": {"relaxation_and_ground_state": ["The learned potential PET-OMat, first guess at the structure, which DFT may not use (6 atoms): 7 s on 4 vCPUs (AMD EPYC).", "r²SCAN+rVV10 single point (6 atoms, 60 k-points, spin-polarised): 10 s on 4 vCPUs (AMD EPYC).", "r²SCAN+rVV10 single point, 19 runs (spin-polarised, light settings): from 8 s (6 atoms, 324 k-points) to 28 s (24 atoms, 100 k-points) on 16 vCPUs (AMD EPYC), summing to 4.1 min.", "r²SCAN+rVV10 relaxation, 8 runs (spin-polarised): from 17 s (6 atoms, 288 k-points, 5 steps) to 1.9 min (24 atoms, 192 k-points, 4 steps) on 16 vCPUs (AMD EPYC), summing to 6.0 min.", "r²SCAN+rVV10 single point with band energies (6 atoms, 768 k-points, bands at 433 k-points, spin-polarised): 22 s on 16 vCPUs (AMD EPYC).", "r²SCAN+rVV10 single point with density of states (6 atoms, 135 k-points, 1,080-point k-mesh for the density of states, spin-polarised): 15 s on 16 vCPUs (AMD EPYC).", "r²SCAN+rVV10+SOC single point with density of states (6 atoms, 135 k-points, 1,080-point k-mesh for the density of states): 1.8 min on 16 vCPUs (AMD EPYC).", "Together these used 3.3 vCPU-hours."]}}